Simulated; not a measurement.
{"formula": "CdGaON", "space_group": "Pca2_1", "property": "lattice thermal conductivity", "of": {"temperature_K": 300}, "method": {"name": "the phonons' Boltzmann equation with three-phonon, four-phonon and isotope scattering, and wave-like tunnelling between branches, on forces from r²SCAN", "program": "The DFT code, phono3py 4.13 and FourPhonon 1.3, with our own scripts for the force constants", "known_error": "In our test of r²SCAN near 300 K on 44 crystals that are bonded in three dimensions, it lay typically 13% above single crystals' measured values and 50% above polycrystals', and one in ten was off by a factor of 2."}, "notes": ["The conductivity is a mean over directions, for the perfect lattice as it is at 0 K, whether or not that survives to this temperature.", "The force constants were fitted to the forces in 86 randomly displaced supercells, with Born charges found by perturbation theory with r²SCAN.", "The strongest bonds set the cubic forces' share, which says little of a loosely held atom.", "The carriers' medians are weighted by the heat that each mode carries, and that of the free path needn't be the product of the other two. These medians follow whichever modes still carry the heat, so more scattering can raise them.", "Branches are counted from the lowest at each wavevector.", "The phonons' mesh has 441 wavevectors, and a listed mode's share of the heat is that of all its equivalent wavevectors together. The modes nearest Γ also stand for the longer waves that the mesh misses, so their shares, and those of the lowest frequencies, depend on the mesh.", "Tunnelling between branches is in the conductivity, and is left out of the shares of the heat and of the medians.", "The grains' walls are taken to scatter every phonon. The values by axis within one grain include tunnelling.", "The crystal is taken as perfectly ordered, and any mixing of its elements on one kind of site, as in a solid solution, would usually lower the conductivity, and greatly if their masses differ widely.", "Wavevectors q are in the reciprocal axes of the conventional cell.", "The remaining notes are on the crystal's structure and ground state.", "The gap of an oxide of Zn, Cd, In or tetravalent Sn in r²SCAN is often half the real one."], "values": {"conductivity_W_per_m_K": 14, "conductivity_by_axis_W_per_m_K": {"a": 13, "b": 12, "c": 17}, "isotopically_pure_conductivity_W_per_m_K": 15, "conductivity_in_100_nm_grains_W_per_m_K": 6.9, "conductivity_by_axis_within_one_100_nm_grain_W_per_m_K": {"a": 6.0, "b": 6.2, "c": 8.5}, "frequency_below_which_heat_is_carried_in_100_nm_grains_cm-1": {"50%": 87, "90%": 205}, "percent_of_heat_by_the_lowest_three_branches_in_100_nm_grains": 41, "lattice_thermal_diffusivity_mm2_per_s": 5.8, "isochoric_heat_capacity_MJ_per_m3_K": 2.41, "heat_carriers": {"median_free_path_nm": 120, "median_speed_km_per_s": 2.5, "median_lifetime_ps": 46, "percent_of_heat_capacity_that_carries_half_the_heat": 0.66}, "frequency_below_which_heat_is_carried_cm-1": {"50%": 54, "90%": 172}, "percent_of_heat_by_frequency_cm-1": {"0 to 25": 11, "25 to 50": 36, "50 to 75": 20, "75 to 100": 9, "100 to 125": 5, "125 to 150": 3, "150 to 175": 5, "175 to 200": 4, "200 to 225": 1, "over 225": 4}, "percent_of_heat_by_branch": {"1": 21, "2": 24, "3": 22, "4": 2, "5": 2, "6": 2, "7 to 48": 27}, "modes_that_carry_the_most_heat": [{"branch": 3, "at": "q = (1/7, 0, 0)", "equivalent_wavevectors": 2, "frequency_cm-1": 46, "speed_km_per_s": 5.0, "lifetime_ps": 110, "percent_of_heat": 3.9}, {"branch": 3, "at": "q = (0, 0, 1/9)", "equivalent_wavevectors": 2, "frequency_cm-1": 43, "speed_km_per_s": 5.6, "lifetime_ps": 100, "percent_of_heat": 3.5}, {"branch": 2, "at": "q = (1/7, 0, 0)", "equivalent_wavevectors": 2, "frequency_cm-1": 24, "speed_km_per_s": 2.8, "lifetime_ps": 270, "percent_of_heat": 2.9}, {"branch": 3, "at": "q = (0, 1/7, 1/9)", "equivalent_wavevectors": 4, "frequency_cm-1": 54, "speed_km_per_s": 5.3, "lifetime_ps": 54, "percent_of_heat": 2.8}, {"branch": 3, "at": "q = (0, 1/7, 0)", "equivalent_wavevectors": 2, "frequency_cm-1": 42, "speed_km_per_s": 5.9, "lifetime_ps": 73, "percent_of_heat": 2.7}, {"branch": 2, "at": "q = (0, 0, 1/9)", "equivalent_wavevectors": 2, "frequency_cm-1": 18, "speed_km_per_s": 2.6, "lifetime_ps": 370, "percent_of_heat": 2.6}, {"branch": 2, "at": "q = (0, 1/7, 1/9)", "equivalent_wavevectors": 4, "frequency_cm-1": 31, "speed_km_per_s": 3.2, "lifetime_ps": 120, "percent_of_heat": 2.3}, {"branch": 3, "at": "q = (1/7, 1/7, 0)", "equivalent_wavevectors": 4, "frequency_cm-1": 60, "speed_km_per_s": 5.0, "lifetime_ps": 44, "percent_of_heat": 2.3}], "heat_capacity_weighted_anharmonic_linewidth_percent_of_frequency": 0.96, "cubic_forces_at_classical_thermal_displacements_percent_of_harmonic": 18, "four_phonon_percent_of_heat_carrying_phonons_scattering": 8, "tunnelling_percent_of_conductivity": 1}, "structure": {"cell": {"a": 5.803, "b": 6.92, "c": 5.347}, "sites": [["Cd", "4a", 0.0711, 0.1448, 0], ["Ga", "4a", 0.0909, 0.6051, 0.0097], ["O", "4a", 0.0479, 0.1516, 0.4268], ["N", "4a", 0.1042, 0.5937, 0.3694]], "relaxed_in": "r²SCAN", "starting_structure": "a calculated one from the Open Quantum Materials Database"}, "ground_state": {"method": "r²SCAN", "program": "dft", "energy_above_hull_meV_per_atom": 51, "magnetic_order": "none"}, "notes_on_the_results": {"notes": ["The conductivity would be 9% higher without four-phonon scattering, and unchanged in the relaxation-time approximation.", "Our own correction for the longest sound waves, which phono3py's mesh samples poorly, gives 16% of the conductivity.", "By the fitted force constants, the lowest optical mode at Γ is 73 cm⁻¹, moving the atoms mostly along b, with 72% of its kinetic energy on Cd and 18% on Ga; and the lowest mode of the waves that double the cell, at q = (0, 1/2, 0), is 52 cm⁻¹, moving the atoms mostly along a, with 44% of its kinetic energy on Ga and 42% on Cd. A mode can be low because its atoms are heavy, so these shares needn't show which atom is held most loosely.", "A separate calculation of its harmonic spectrum, by frozen waves, found no imaginary mode at its own wavevectors."]}, "run_times": {"this_property": ["Drawing of randomly displaced supercells: 2 s on 4 vCPUs (AMD EPYC).", "r²SCAN single point, 82 runs: from 8 s (48 atoms, 12 k-points) to 50 s (80 atoms, 18 k-points) on 16 vCPUs (AMD EPYC), summing to 20 min.", "r²SCAN single point, 8 runs (48 atoms, 2×2×2 k-mesh): 20 to 27 s each on 4 vCPUs (AMD EPYC), summing to 3.3 min.", "r²SCAN DFPT permittivity and Born charges with their ground state (16 atoms, 120 k-points, 1,188-point k-mesh for the density and further k-points of its own for the field's response): 6.1 min on 16 vCPUs (AMD EPYC).", "phono3py and FourPhonon, phonon Boltzmann transport with three-phonon scattering and randomly sampled four-phonon processes, after a fit of force constants to given forces (16 atoms, 441 three-phonon q-points): 2.6 min on 16 vCPUs (AMD EPYC).", "Together these used 7.9 vCPU-hours."]}}